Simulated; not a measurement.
{"formula": "C12H26O2", "space_group": "P2_1/c", "property": "effective masses", "method": {"name": "r²SCAN+rVV10 without spin–orbit coupling or phonons, as the bare bands' conductivity masses, averaged over each edge's carriers at 300 K", "program": "The DFT code and BoltzTraP2 26.3.1"}, "notes": ["A carrier's mass is the harmonic mean over directions.", "The distance to the next band is the least at one k-point, among the states within 0.1 eV of the edge.", "A density-of-states mass gives the effective density of states at 300 K, and can lie under the conductivity mass where a band isn't parabolic.", "Coordinates of k are in the reciprocal axes of the conventional cell.", "The remaining notes are on the crystal's structure and ground state.", "In a crystal of molecules, the gap in r²SCAN+rVV10 was typically 35 to 45% narrower than by G₀W₀ in our tests."], "structure": {"cell": {"a": 4.681, "b": 5.042, "c": 24.008, "beta": 93.04}, "sites": [["C", "4e", 0.0476, -0.0051, 0.1203], ["C", "4e", 0.1349, 0.2364, 0.5979], ["C", "4e", 0.143, 0.5168, 0.3305], ["C", "4e", 0.2278, 0.2519, 0.8089], ["C", "4e", 0.3215, 0.257, 0.5481], ["C", "4e", 0.4069, 0.5108, 0.0249], ["H", "4e", 0.0575, 0.6207, 0.9139], ["H", "4e", 0.0624, 0.1191, 0.9134], ["H", "4e", 0.0304, 0.6282, 0.2969], ["H", "4e", 0.036, 0.1348, 0.2953], ["H", "4e", 0.2396, 0.6193, 0.6329], ["H", "4e", 0.2082, 0.1281, 0.0149], ["H", "4e", 0.2477, 0.124, 0.6315], ["H", "4e", 0.2138, 0.6254, 0.0131], ["H", "4e", 0.3369, 0.6292, 0.3427], ["H", "4e", 0.3408, 0.1339, 0.3422], ["H", "4e", 0.5146, 0.1282, 0.0598], ["H", "4e", 0.4756, 0.1078, 0.2521], ["H", "4e", 0.4798, 0.1261, 0.442], ["O", "4e", 0.4087, 0.2169, 0.7634]], "relaxed_in": "r²SCAN+rVV10", "starting_structure": "a measured one from the Crystallography Open Database"}, "values": {"electron_mass_mₑ": 3.2, "electron_masses_by_direction_mₑ": {"along b": 1.8, "along a": 3.1, "normal to the ab plane": 16}, "electron_density_of_states_mass_mₑ": 3.8, "effective_density_of_conduction_states_at_300_K_per_cm3": 1.8e+20, "conduction_bottom_at": "near k = (0.14, 0, −0.17)", "distance_to_the_next_conduction_band_eV": 0.0, "hole_mass_mₑ": 10, "hole_masses_by_direction_mₑ": {"along b": 6.2, "along a": 9.9, "normal to the ab plane": 41}, "hole_density_of_states_mass_mₑ": 8.0, "effective_density_of_valence_states_at_300_K_per_cm3": 5.7e+20, "valence_top_at": "zone-boundary point k = (0.5, 0, 0)", "distance_to_the_next_valence_band_eV": 0.0}, "ground_state": {"method": "r²SCAN+rVV10", "program": "dft", "energy_above_hull_meV_per_atom": 64, "magnetic_order": "none"}, "notes_on_the_results": {"notes": ["The remaining notes are on the crystal's structure and ground state.", "Its volume ends 10% smaller than in the measured structure from which it began. The calculation leaves out thermal and zero-point expansion."], "on_the_method": {"known_error": "We have no test on crystals of molecules or on bands as narrow as its electrons' and holes', whose masses depend strongly on the functional, and whose real carriers often hop as small polarons."}}, "run_times": {"this_property": ["r²SCAN+rVV10 single point with band energies, 6 runs (80 atoms, 25 k-points): from 7 s (bands at 2 k-points) to 68 s (bands at 320 k-points) on 16 vCPUs (AMD EPYC), summing to 3.0 min.", "BoltzTraP2, band interpolation and Boltzmann transport (80 atoms, 9 bands, 416 irreducible k-points): 3 s on 4 vCPUs (AMD EPYC).", "Together these used 49 vCPU-minutes."]}}